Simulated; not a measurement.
{"formula": "Re", "space_group": "P6_3/mmc", "property": "a calculation that gave no result", "of": {"calculation": "a search for hops in a learned potential", "settings": {"ion": "Re", "by": "interstitial"}}, "method": {"name": "a search for hops in a learned potential, for the crystal as relaxed in r²SCAN", "program": "UPET 0.3.1, and the DFT code"}, "caution": "The crystal's structure or ground state is in some doubt; see the notes after the results.", "structure": {"cell": {"a": 2.758, "c": 4.462}, "sites": [["Re", "2c", "1/3", "2/3", 0.25]], "relaxed_in": "r²SCAN", "starting_structure": "a measured one from the Crystallography Open Database"}, "ground_state": {"method": "r²SCAN", "program": "dft", "energy_above_hull_meV_per_atom": 0, "magnetic_order": "none"}, "notes_on_the_results": {"notes": ["No barrier is given for interstitial Re, since the search in the learned potential failed to reach the saddle of a hop that may decide the barrier, and a second search, in PET-OMat, gave no sound path either. So DFT had no sound path to calculate. The search ran in the learned potential PET-MAD, in a supercell of 48 atoms that repeats every 8.9 Å, with the crystal's lattice held. The interstitial and its saddles were then relaxed again in a cell of 288 atoms (16.6 Å), whose energies are given. The interstitial can rest in several forms. Form A is a pair of Re atoms 2.31 Å apart that share one Re site. Form B, which is 0.02 eV higher, is a pair of Re atoms 2.27 Å apart that share one Re site. Energies are counted from the interstitial's lowest form. The interstitial's lowest hops are one from form B to form B, in which 3 atoms move together, by 1.27, 1.06 and 1.00 Å, with its saddle at 0.69 eV (0.40 in the smaller cell); one from form B to form B, in which the interstitial only turns in place, 2 atoms moving by 0.91 and 0.91 Å, at 0.91 eV (0.62 in the smaller cell). Of 10 candidate hops, 3 were followed to a saddle, and 1 of those proved to be several hops in a row. As the potential relaxes them, without DFT, the hops that it followed to a saddle cross the crystal in all three directions at 0.69 eV, which is at best an upper limit. That figure doesn't count as a value. Halfway along, and roughly relaxed by the potential in the smaller cell, one hop whose saddle wasn't reached lies at 0.17 eV. The search broke down there, so that is no result. Every barrier, place, length and energy here, but the perfect crystal's, comes from structures that the learned potential relaxed and DFT didn't. Fixed settings of the search for hops, unless a run says otherwise: BFGS relaxes the defect's forms to 0.015 eV/Å or for 150 steps, whichever comes first. A band starts with 5 to 9 images between its ends, and has springs of 1 eV/Å² and the improved tangent. FIRE moves it to 0.3 eV/Å or for 25 steps, and then, with its top image climbing and looser limits for the others, to 0.04 eV/Å or for 80 steps. A band that passes a resting place is split there. A top image that hasn't settled is then moved on its own, by BFGS. A hop is given up if its ends relax to other places, if over 0.12 eV/Å is left on its top image, or if an atom jumps over 2.2 Å between images. In a larger cell BFGS relaxes each form and saddle to 0.01 eV/Å or for 110 steps, with a saddle kept from moving along its band. Any band still running 120 minutes into the search is stopped, and so is any relaxation at 180 minutes. Within one search, any second potential only recalculates the energies, with no atom moved, and its figures aren't given here.", "The remaining notes are on the crystal's structure and ground state.", "Learned potentials relaxed some other structures of this formula and put them higher, and DFT didn't calculate them, so one may still be lower."]}, "run_times": {"this_calculation": ["The learned potential PET-MAD, relaxations and nudged elastic bands for an interstitial's hops (49 atoms, at least 3 paths, minima and saddles relaxed again with 289 atoms): 2.6 min on 16 vCPUs (Intel Xeon).", "The learned potential PET-OMat, relaxations and nudged elastic bands for an interstitial's hops (49 atoms, at least 5 paths, minima and saddles relaxed again with 289 atoms): 6.1 min on 16 vCPUs (Intel Xeon).", "Together these used 2.3 vCPU-hours."]}}